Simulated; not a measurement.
{"formula": "Tb6FeSb2", "space_group": "P-62m", "property": "shifts of the vibrations at Γ with pressure", "method": {"name": "harmonic modes at Γ, from force constants by displacements in r²SCAN+rVV10, in cells with 2% less and more volume, with the shape and atoms relaxed, in the same magnetic order", "program": "Our DFT code, with our own scripts for the modes and their slopes", "known_error": "In our only test on a metal, Sb, the slope was nearly twice the measured one, while in 14 insulators without moments, half of 62 measured slopes, all under 10 cm⁻¹ per GPa, were met within 0.4."}, "notes": ["A Grüneisen parameter is −d ln ν/d ln V, and a slope is that times the frequency over the bulk modulus, both at zero pressure and 0 K.", "In our tests, two codes' Grüneisen parameters differed by up to 0.15 for lines above 170 cm⁻¹, and mostly by up to 0.4 for those from 90 to 150, and none under 90 was compared. For a line near 90 cm⁻¹ that pressure softens fast, they were −5.9 and −4.4.", "In our tests on 20 non-magnetic metals in r²SCAN, 1.5 times the k-points along each axis changed the highest line's Grüneisen parameter by 3% or less in 18, and by 10 and 14% in the other two.", "The k-points can move a metal's low modes far: in our tests a denser mesh raised one by half in one metal, and made a large imaginary one real in another.", "Our tests of these vibrations against measurement had no crystal with a partly filled 4f shell in the core.", "The values leave out spin–orbit coupling.", "The remaining notes are on the crystal's structure and ground state.", "Tb is calculated as trivalent, with its 4f electrons held in the core, so their moment and levels are left out. Its PAW file is pslibrary's, regenerated with an added f projector that was set by agreement with VASP.", "r²SCAN puts the magnetic metals Cr, Fe and Co too low in energy beside many of their compounds, so one that has been made can seem unstable, most of all where that element is among its competing phases.", "The ground state's values with spin–orbit coupling are our DFT code's without it, plus the changes that VASP finds in r²SCAN, since our DFT code can't add it with our PAW files that hold 4f electrons in the core.", "r²SCAN+rVV10 can give a metal moments that are too large, or that the real one lacks, and can choose the wrong order."], "caution": "Some of these results are doubtful; see the notes after them.", "structure": {"cell": {"a": 8.222, "c": 4.146}, "sites": [["Tb", "3f", 0.405, 0, 0], ["Tb", "3g", 0.7622, 0, 0.5], ["Fe", "1a", 0, 0, 0], ["Sb", "2d", "1/3", "2/3", 0.5]], "relaxed_in": "r²SCAN+rVV10", "starting_structure": "a calculated one from the Materials Project"}, "values": {"highest_mode_slope_cm-1_per_GPa": 2.3, "highest_mode_gruneisen_parameter": 0.71, "least_gruneisen_parameter_of_modes_from_50_cm-1": 0.4, "modes": [{"frequency_cm-1": 69, "symmetry": "E′", "allowed_in": "Raman and infrared", "gruneisen_parameter": 1.2, "slope_cm-1_per_GPa": 1.3, "kinetic_energy_and_motion": "Tb 66%, Fe 17%, Sb 17%"}, {"frequency_cm-1": 79, "symmetry": "A2′", "allowed_in": "neither Raman nor infrared", "gruneisen_parameter": 1.5, "slope_cm-1_per_GPa": 1.9, "kinetic_energy_and_motion": "Tb 100%"}, {"frequency_cm-1": 82, "symmetry": "A1′", "allowed_in": "Raman", "gruneisen_parameter": 1.1, "slope_cm-1_per_GPa": 1.5, "kinetic_energy_and_motion": "Tb 100%"}, {"frequency_cm-1": 83, "symmetry": "A2″", "allowed_in": "infrared", "gruneisen_parameter": 0.4, "slope_cm-1_per_GPa": 0.5, "kinetic_energy_and_motion": "Tb 52%, Sb 41%"}, {"frequency_cm-1": 86, "symmetry": "E′", "allowed_in": "Raman and infrared", "gruneisen_parameter": 1.4, "slope_cm-1_per_GPa": 1.9, "kinetic_energy_and_motion": "Tb 84%"}, {"frequency_cm-1": 88, "symmetry": "E″", "allowed_in": "Raman", "gruneisen_parameter": 0.4, "slope_cm-1_per_GPa": 0.5, "kinetic_energy_and_motion": "Tb 100%"}, {"frequency_cm-1": 96, "symmetry": "E″", "allowed_in": "Raman", "gruneisen_parameter": 1.3, "slope_cm-1_per_GPa": 2.0, "kinetic_energy_and_motion": "Tb 100%"}, {"frequency_cm-1": 99, "symmetry": "A1″", "allowed_in": "neither Raman nor infrared", "gruneisen_parameter": 1.7, "slope_cm-1_per_GPa": 2.7, "kinetic_energy_and_motion": "Sb 100%; stretches Tb–Sb"}, {"frequency_cm-1": 107, "symmetry": "E′", "allowed_in": "Raman and infrared", "gruneisen_parameter": 1.3, "slope_cm-1_per_GPa": 2.2, "kinetic_energy_and_motion": "Tb 74%, Sb 25%"}, {"frequency_cm-1": 119, "symmetry": "A2′", "allowed_in": "neither Raman nor infrared", "gruneisen_parameter": 1.2, "slope_cm-1_per_GPa": 2.3, "kinetic_energy_and_motion": "Tb 100%"}, {"frequency_cm-1": 125, "symmetry": "A2″", "allowed_in": "infrared", "gruneisen_parameter": 2.0, "slope_cm-1_per_GPa": 3.9, "kinetic_energy_and_motion": "Tb 60%, Sb 39%; stretches Tb–Sb"}, {"frequency_cm-1": 128, "symmetry": "A1′", "allowed_in": "Raman", "gruneisen_parameter": 1.4, "slope_cm-1_per_GPa": 2.7, "kinetic_energy_and_motion": "Tb 100%"}, {"frequency_cm-1": 129, "symmetry": "E′", "allowed_in": "Raman and infrared", "gruneisen_parameter": 1.8, "slope_cm-1_per_GPa": 3.6, "kinetic_energy_and_motion": "Sb 61%, Tb 24%; stretches Tb–Sb"}, {"frequency_cm-1": 136, "symmetry": "E′", "allowed_in": "Raman and infrared", "gruneisen_parameter": 1.7, "slope_cm-1_per_GPa": 3.7, "kinetic_energy_and_motion": "Sb 64%, Tb 36%; stretches Tb–Sb"}, {"frequency_cm-1": 157, "symmetry": "E′", "allowed_in": "Raman and infrared", "gruneisen_parameter": 1.2, "slope_cm-1_per_GPa": 3.0, "kinetic_energy_and_motion": "Fe 54%, Tb 39%"}, {"frequency_cm-1": 206, "symmetry": "A2″", "allowed_in": "infrared", "gruneisen_parameter": 0.71, "slope_cm-1_per_GPa": 2.3, "kinetic_energy_and_motion": "Fe 88%"}], "bulk_modulus_GPa": 63, "percent_change_of_axes_for_1_percent_of_volume": {"a": 0.29, "c": 0.43}}, "ground_state": {"method": "r²SCAN+rVV10", "program": "our DFT code", "energy_above_hull_meV_per_atom": 28, "magnetic_order_without_4f_moments": "ferrimagnetic", "kind_of_order_is_decided_in_this_method": false}, "notes_on_the_results": {"notes": ["If it's really a metal, free electrons largely hide the infrared lines.", "Its stability wasn't tested further by a spectrum from frozen waves.", "The remaining notes are on the crystal's structure and ground state.", "The magnetic order is undecided, since the lowest states are too close to rank with confidence.", "Its lanthanide's own metal may have a lower magnetic order or stacking than we have counted, which could raise the energy above the hull slightly."]}, "run_times": {"this_property": ["Our DFT code, r²SCAN+rVV10 relaxation in a fixed cell, 5 runs (9 atoms, 432 k-points, spin-polarised): from 53 s (2 steps) to 73 s (3 steps) on 16 vCPUs (AMD EPYC), summing to 5.2 min.", "Our DFT code, r²SCAN+rVV10 finite-difference Γ-point phonons with their ground state, 3 runs (9 atoms, 432 k-points, spin-polarised): 25 to 33 min each on 16 vCPUs (Intel Xeon), summing to 86 min.", "Together these used 24 vCPU-hours."]}}